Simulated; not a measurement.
{"formula": "Cd2(SO4)(OH)2", "space_group": "C2/c", "property": "point defect", "of": {"defect": "Ce on Cd's site"}, "method": {"name": "r²SCAN supercell at one k-point, searched from several starting structures in PBEsol, corrected for its size, and set against HSE06's band edges", "program": "VASP 6.6.1, with our DFT code for the band edges and the permittivity, and pydefect 0.10.1 for the correction", "known_error": "Levels of a 4f shell weren't checked against measurement, but in r²SCAN Eu's lay 1.1 and 2.9 eV nearer the valence band, in two crystals, than an empirical model of spectra puts them; formation energies were 0.5 eV off for Schottky and Frenkel pairs, nearly all in halides, and a like calculation of neutral oxygen vacancies was 0.8 eV off."}, "notes": ["Charges from +2 to 0 were calculated, in a supercell of 88 atoms whose images lie 10.1 Å apart. There, at one mean-value k-point, away from Γ, VASP relaxed eleven defect structures with PBEsol, and then, with r²SCAN, the best at each charge that the defect held. A relaxation stops, often at its first step in the second functional, once it is predicted to gain under 4 meV more in the first or 8 meV in the second, and that gain is counted. One that runs out of steps may have up to 50 meV left. The size correction (after Kumagai and Oba) uses a static permittivity of 7.0 to 8.1 by axis.", "Only the nearest neighbours are listed, so longer bonds may be left out.", "The remaining notes are on the crystal's structure and ground state.", "The gap in r²SCAN is typically 20 to 30% too narrow, by our tests."], "caution": "Some of these results are doubtful; see the notes after them.", "structure": {"cell": {"a": 11.602, "b": 7.753, "c": 6.485, "beta": 116.74}, "sites": [["Cd", "8f", 0.2487, 0.0974, 0.1866], ["H", "8f", 0.0904, 0.1398, 0.6931], ["S", "4e", 0, 0.3132, 0.25], ["O", "8f", 0.0417, 0.2056, 0.108], ["O", "8f", 0.1093, 0.4248, 0.4058], ["O", "8f", 0.1816, 0.1335, 0.7995]], "relaxed_in": "r²SCAN", "starting_structure": "a calculated one from the Materials Project"}, "values": {"stable_charges": null, "transition_levels": null, "formation_energy_with_fermi_level_at_valence_band_top_eV": null, "formation_energy_with_fermi_level_in_mid_gap_eV": null}, "ground_state": {"method": "r²SCAN", "program": "our DFT code", "energy_above_hull_meV_per_atom": 0, "magnetic_order": "none"}, "notes_on_the_results": {"notes": ["The band edges are HSE06's, by our DFT code, 4.6 eV apart. Aligned by the mean electrostatic potential, HSE06's valence-band top lies 0.79 eV below r²SCAN's, and its conduction-band bottom 0.43 eV above r²SCAN's, whose gap is 3.35 eV with the supercell's settings. Unless it is said below, a deep level stays put while those edges move, so its depth changes by that edge's shift.", "The defect's levels aren't settled, since at a charge of +1 and 0 a run didn't finish or didn't settle.", "The study goes on without counting those runs of the defect, so none of the numbers below is settled. That leaves no calculated state at a charge of 0, though one there may be stable. It may lie far lower, so any formation energy below may be far too high, and any charge beyond those that were calculated is a guess. As the Fermi level rises through the gap, the defect's charge goes from +2 to +1, then 0. (+2/+1) lies 1.53 eV above the valence-band top and 3.04 eV below the conduction-band bottom. (+1/0) isn't settled: at a charge of 0, a state that holds its electron may be missing. It isn't known whether the defect can turn negative.", "At a charge of +2, it has 6 O at 2.21 to 2.36 Å and 2 H at 2.70 to 2.73 Å, where Cd had 6 O at 2.20 to 2.41 Å and 2 H at 2.62 Å. At a charge of +1, with one unpaired electron and 97% of the atoms' spin on one Ce, it has 6 O at 2.35 to 2.46 Å and 2 H at 2.80 Å, where Cd had 6 O at 2.20 to 2.41 Å and 2 H at 2.62 Å.", "Formation energy, not settled: 0.50 eV with the Fermi level in mid-gap (−3.32 eV at the valence-band top and 2.68 eV or less at the conduction-band bottom), under the conditions of growth that favour the defect most, with chemical potentials, counted from the elements at 0 K, of −7.36 eV for Ce and −0.95 eV for Cd, in equilibrium with H₂ gas at 1000 K and 1 bar, solid CeO₂ from the Materials Project and solid CdSO₄ from the Materials Project. Where the energy is below zero, the defect would form until it had moved the Fermi level.", "At a charge of +2 the defect can capture an electron from the conduction-band bottom, which frees 3.04 eV. Its luminescence isn't settled, since its levels aren't, so these numbers are only for information. The atoms then move, by 2.3 amu^½ Å in mass-weighted distance, and give 1.05 eV to phonons, so the emission peaks at 1.99 eV. Of that relaxation, 0.37 eV is the correction for the cell's size, mostly for the ions' polarisation beyond it. The motion and its forces are only those within the cell. By the forces that set off that motion, the phonons' mean energy is 87 meV, and so the Huang–Rhys factor is 12. That makes the band 0.71 eV wide at half its height in the cold, and 0.74 eV at 300 K. The two states' parabolas cross 0.94 eV up, which is the classical barrier to capture without light. Any error in HSE06's gap passes into these energies.", "At a charge of +2, +1 and 0 at least one starting structure didn't settle, or rearranged the whole cell, and is left out. Where Ce has a partly filled d or f shell, its levels are less sure, since r²SCAN misplaces such a shell. Spin–orbit coupling is left out, though it is strong in the f shell of Ce.", "These further numbers aren't settled. A state at a charge of 0 isn't counted, since some of the charge is in a band. If it is counted, then by r²SCAN's own states, at +2, +1 and 0, (+1/0) lies 0.40 eV inside the conduction band. A carrier in a wide orbital is counted from its band edge there, and moves with it from r²SCAN to HSE06. The energy of so spread an electron depends on the cell. At its one k-point, the perfect crystal's lowest empty level lies 0.58 eV above the conduction-band bottom."]}, "run_times": {"this_property": ["Our DFT code, r²SCAN single point (22 atoms, 36 k-points): 15 s on 4 vCPUs (Intel Xeon).", "Our DFT code, HSE06 single point with band energies (22 atoms, 3×3×3 k-mesh, bands at 1 k-point): 52 s on 16 vCPUs (AMD EPYC).", "Our DFT code, r²SCAN single point with band energies (22 atoms, 75 k-points, bands at 4 k-points): 21 s on 4 vCPUs (Intel Xeon).", "Our DFT code, r²SCAN DFPT Γ-point phonons, permittivity and Born charges with their ground state (22 atoms, 36 k-points, further k-points of its own for the field's response): 46 s on 16 vCPUs (AMD EPYC).", "pydefect, finite-size charge corrections, 7 runs: 2 to 3 s each on 4 vCPUs, summing to 15 s.", "Its runs, timed or not, include those on the perfect crystal, and any on an element, but not those behind its hull of competing phases."]}}